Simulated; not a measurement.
{"formula": "HfTiNb", "space_group": "C2/m", "property": "electric field gradients and quadrupole couplings", "method": {"name": "r²SCAN", "program": "dft", "known_error": "In our tests on 74 crystals, 83 quadrupole couplings of various elements lay typically 10% from the measured ones, and within 25% four times in five, though small ones can be far off."}, "notes": ["The gradients are for atoms at rest. Vzz is the tensor's principal value of largest size. A coupling is the size of eQVzz/h, for the isotope's tabulated quadrupole moment Q (Stone, IAEA, INDC(NDS)-0833, 2021).", "Spin–orbit coupling is left out, which can move the gradients at and beside Hf. In our tests it moved some heavy elements' by next to nothing, and Bi's in Bi₂Se₃ by over half."], "caution": "Some of these results are doubtful; see the notes after them.", "structure": {"cell": {"a": 10.536, "b": 3.373, "c": 6.747, "beta": 106.04}, "sites": [["Hf", "4i", 0.0075, 0, 0.2644], ["Ti", "4i", 0.3083, 0, 0.3849], ["Nb", "4i", 0.3302, 0, 0.9364]], "relaxed_in": "r²SCAN", "starting_structure": "a calculated one from the Alexandria database"}, "values": {"sites": {"Hf": {"Vzz_1e21_V_per_m2": -10.6, "asymmetry": 0.78, "isotope": "177Hf", "quadrupole_coupling_size_MHz": 860, "highest_NQR_line_MHz": 172}, "Ti": {"Vzz_1e21_V_per_m2": 2.91, "asymmetry": 0.43, "isotope": "49Ti", "quadrupole_coupling_size_MHz": 17.4, "highest_NQR_line_MHz": 3.65}, "Nb": {"Vzz_1e21_V_per_m2": 2.13, "asymmetry": 0.31, "Vzz_axis": "at 39° to its shortest bond (to Nb)", "isotope": "93Nb", "quadrupole_coupling_size_MHz": 16.5, "highest_NQR_line_MHz": 2.72}}}, "ground_state": {"method": "r²SCAN", "program": "dft", "energy_above_hull_meV_per_atom": 64, "magnetic_order": "none"}, "notes_on_the_results": {"notes": ["By Löwdin's projections, Nb's d orbitals hold 4.53 electrons, and dxy + dx²−y² − (dxz + dyz)/2 − dz² is −0.03, with z along the axis of Vzz. These counts move charge from anions to cations, so they compare only between sites with like neighbours, and to about 0.03 electron. A positive imbalance makes Vzz more positive, but uneven p orbitals, which aren't counted, often outweigh it.", "At Hf and Ti, a coarser mesh of k-points may change the gradient by up to a quarter, or by 0.04 × 10²¹ V/m² where it is small."]}, "run_times": {"this_property": ["r²SCAN single point with electric field gradients, 2 runs (6 atoms): 13 s (1,600 k-points) and 38 s (3,840 k-points) on 16 vCPUs (AMD EPYC).", "r²SCAN single point (6 atoms, 900 k-points): 44 s on 4 vCPUs (AMD EPYC).", "Together these used 17 vCPU-minutes."]}}